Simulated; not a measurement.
{"formula": "Ga", "space_group": "Cmce", "property": "optical response and colour of a metal", "method": {"name": "r²SCAN", "program": "dft", "known_error": "In our tests on 21 metals, its reflectance near 633 nm missed the measured one by 4 percentage points in the median, but by 19 to 28 in copper, TiN and AuAl₂, and in an earlier test by 38 in VN."}, "notes": ["The spectrum is that of independent particles, without local fields or spin–orbit coupling. The free electrons' damping isn't calculated, but taken as 0.1 eV. The transitions between bands are smeared by 0.1 eV, and their lifetimes, which would smooth peaks and dips, are left out.", "A reflectance is a flat surface's at normal incidence, and the colour is that of its mirror reflection in daylight. They and ε are means over polarisations. The film is free-standing and has that mean ε, and the sunlight is AM1.5G. The sphere is far smaller than the wavelength, and a value for a range is a mean over photon energy.", "The lowest plasmon is taken as the first energy at which ε₁ rises through zero with an ε₂ under 2, or under 5 if that zero is sharp. The strongest peak of energy loss can lie far higher. Over 8 eV ε₁ often grazes zero, so the plasmon can be many eV wide, and another zero could have counted. Its energy hasn't been tested against measurement."], "structure": {"cell": {"a": 4.463, "b": 7.597, "c": 4.529}, "sites": [["Ga", "8f", 0, 0.1558, 0.0848]], "relaxed_in": "r²SCAN", "starting_structure": "a measured one from the Crystallography Open Database"}, "values": {"unscreened_plasma_energy_of_free_electrons_eV": 5.73, "least_unscreened_plasma_energy_over_polarisations_eV": 2.79, "polarisation_of_plasmon_and_onset": "along a", "lowest_plasmon_eV": 13.83, "interband_onset_eV": null, "reflectance_percent": {"450 nm": 78, "550 nm": 65, "633 nm": 64, "650 nm": 64}, "permittivity_at_633_nm": {"ε1": 8.5, "ε2": 33}, "interband_ε2": {"0.5 eV": 45, "0.75 eV": 36, "1 eV": 34, "1.25 eV": 35, "1.5 eV": 35, "2 eV": 33, "3 eV": 20, "5 eV": 4.3}, "colour_CIELAB": {"L*": 85, "a*": 0, "b*": -9, "C*": 9}, "sunlight_absorbed_by_an_opaque_piece_percent": 32, "daylight_through_a_10_nm_film_percent": 8, "width_of_hyperbolic_range_eV": 0.42, "absorption_of_a_small_sphere_in_water_um2_per_um3": {"400 to 700 nm": 5.7, "700 to 1350 nm": 2.3}, "mean_interband_ε2_from_800_to_2500_nm": 36}, "ground_state": {"method": "r²SCAN", "program": "dft", "energy_above_hull_meV_per_atom": 0, "magnetic_order": "none"}, "notes_on_the_results": {"notes": ["The free electrons' plasma energy is 5.73 eV (8.2 along a, 2.8 along b and 4.9 along c). The plasmon is given for light polarised along a, where the crystal conducts best. With the transitions between bands, the lowest plasmon lies at 13.83 eV, where that polarisation's ε₁ rises through zero and ε₂, with the free electrons' part, is 0.10.", "Up to 8 eV, the mean ε₂ of the transitions between bands has a local peak of 64 at 2.4 eV. For light polarised along a, the ε₂ of the transitions between bands is already over 1 at 0.3 eV, the lowest energy that is looked at, so no onset is given. A clear window, in which it stays under 1 just above the plasmon, is looked for only where the plasmon lies under 5 eV.", "At 633 nm, by axis, ε is −18 + 23i along a, 28 + 34i along b and 16 + 40i along c. Depending on the polarisation, it reflects 73% along a, 58% along b and 61% along c, a contrast of 15 points.", "Between 0.5 and 5 eV, a small sphere of it in water absorbs with its most prominent peak at 2.14 eV, where its cross-section for each volume is 5.3 μm² per μm³ and ε is −11 + 25i for the polarisation that absorbs most. By 5 eV that cross-section has risen further, to 48. The sphere's plasmon needs ε₁ near −3.5 and a small ε₂.", "From 0.86 eV to 1.28 eV the crystal is hyperbolic: ε₁ is negative for one polarisation and positive for another, and in both larger in size than ε₂. The loss matters least at 1.12 eV, where ε is −63 + 53i along a, 28 + 23i along b and 28 + 28i along c. Its lower end is set by the positive ε₁, where ε is 22 + 23i along b. Its upper end is set by the positive ε₁, where ε is 30 + 30i along b."]}, "run_times": {"this_property": ["r²SCAN single point with independent-particle optics (4 atoms, 800 k-points, 23 empty bands): 9.3 min on 4 vCPUs (AMD EPYC)."]}}